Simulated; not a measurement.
{"formula": "C10H24CoN2O16S2", "space_group": "P-1", "property": "electric field gradients and quadrupole couplings", "method": {"name": "r²SCAN+U+rVV10 (U = 2.3 eV on Co)", "program": "dft", "known_error": "In our tests on 74 crystals, none a known magnet or with a U, 83 quadrupole couplings lay typically 10% from the measured ones, but small ones can be far off, and in four salts with nearly degenerate d orbitals Fe's Mössbauer splittings were mostly 1.6 to 3 times too large."}, "notes": ["The gradients are for atoms at rest. Vzz is the tensor's principal value of largest size. A coupling is the size of eQVzz/h, for the isotope's tabulated quadrupole moment Q (Stone, IAEA, INDC(NDS)-0833, 2021). A site's number counts its element's sites in the structure's order.", "The gradients are those of the magnetic state, whose order, uneven filling of the orbitals or slight distortion can give a site a gradient or an asymmetry that the structure's symmetry forbids. Where it makes a site's atoms differ, the largest is given. An NQR line leaves out the hyperfine field of that order, which would split it.", "Our tests had no ²H, and no ¹⁴N in a molecule. Where water or a CH₃, NH₃ or NH₄ group turns, a measured coupling is an average, and can be far smaller.", "The remaining notes are on the crystal's structure and ground state.", "In our tests on oxides, the gap in r²SCAN with a U missed measured ones by 0.5 eV on average, and was about as often too wide as too narrow.", "r²SCAN+U+rVV10 can choose the wrong magnetic order, or give one to a crystal that really has none."], "caution": "Some of these results are doubtful; see the notes after them.", "structure": {"cell": {"a": 7.545, "b": 8.234, "c": 8.51, "alpha": 90.92, "beta": 108.77, "gamma": 105.33}, "sites": [["N", "2i", 0.467, 0.3576, 0.7333], ["H", "2i", 0.014, 0.322, 0.4827], ["H", "2i", 0.0013, 0.7158, 0.2389], ["H", "2i", 0.0622, 0.4534, 0.3622], ["H", "2i", 0.0618, 0.8056, 0.7804], ["H", "2i", 0.1599, 0.5559, 0.9076], ["H", "2i", 0.2014, 0.7462, 0.3863], ["H", "2i", 0.1412, 0.0612, 0.463], ["H", "2i", 0.2663, 0.9287, 0.885], ["H", "2i", 0.2963, 0.9866, 0.5733], ["H", "2i", 0.3559, 0.522, 0.5766], ["H", "2i", 0.3627, 0.2504, 0.6588], ["H", "2i", 0.4088, 0.7968, 0.1036], ["Co", "1a", 0, 0, 0], ["C", "2i", 0.2611, 0.3626, 0.0516], ["C", "2i", 0.2648, 0.5322, 0.0192], ["C", "2i", 0.4, 0.6665, 0.1258], ["C", "2i", 0.402, 0.346, 0.206], ["C", "2i", 0.4662, 0.5141, 0.6922], ["O", "2i", 0.0646, 0.3388, 0.3896], ["O", "2i", 0.0687, 0.6728, 0.3425], ["O", "2i", 0.1367, 0.8759, 0.8886], ["O", "2i", 0.142, 0.236, 0.9484], ["O", "2i", 0.2097, 0.0537, 0.5792], ["O", "2i", 0.2211, 0.0411, 0.2411], ["O", "2i", 0.4497, 0.8301, 0.5655], ["O", "2i", 0.503, 0.9211, 0.8553], ["S", "2i", 0.4211, 0.1445, 0.2612]], "relaxed_in": "r²SCAN+U+rVV10 (U = 2.3 eV on Co)", "starting_structure": "a measured one from the Crystallography Open Database"}, "values": {"sites": {"N": {"Vzz_1e21_V_per_m2": 2.97, "asymmetry": 0.6, "isotope": "14N", "quadrupole_coupling_size_MHz": 1.47, "highest_NQR_line_MHz": 1.32}, "H1": {"Vzz_1e21_V_per_m2": 3.4, "asymmetry": 0.12, "isotope": "2H", "quadrupole_coupling_size_MHz": 0.235, "highest_NQR_line_MHz": 0.183}, "H2": {"Vzz_1e21_V_per_m2": 3.08, "asymmetry": 0.14, "isotope": "2H", "quadrupole_coupling_size_MHz": 0.213, "highest_NQR_line_MHz": 0.167}, "H3": {"Vzz_1e21_V_per_m2": 3.46, "asymmetry": 0.11, "isotope": "2H", "quadrupole_coupling_size_MHz": 0.239, "highest_NQR_line_MHz": 0.186}, "H4": {"Vzz_1e21_V_per_m2": 3.01, "asymmetry": 0.14, "isotope": "2H", "quadrupole_coupling_size_MHz": 0.208, "highest_NQR_line_MHz": 0.164}, "H5": {"Vzz_1e21_V_per_m2": 2.91, "asymmetry": 0.06, "isotope": "2H", "quadrupole_coupling_size_MHz": 0.201, "highest_NQR_line_MHz": 0.154}, "H6": {"Vzz_1e21_V_per_m2": 4.01, "asymmetry": 0.09, "isotope": "2H", "quadrupole_coupling_size_MHz": 0.277, "highest_NQR_line_MHz": 0.214}, "H7": {"Vzz_1e21_V_per_m2": 4.09, "asymmetry": 0.11, "isotope": "2H", "quadrupole_coupling_size_MHz": 0.283, "highest_NQR_line_MHz": 0.219}, "H8": {"Vzz_1e21_V_per_m2": 3.89, "asymmetry": 0.1, "isotope": "2H", "quadrupole_coupling_size_MHz": 0.269, "highest_NQR_line_MHz": 0.209}, "H9": {"Vzz_1e21_V_per_m2": 3.86, "asymmetry": 0.12, "isotope": "2H", "quadrupole_coupling_size_MHz": 0.267, "highest_NQR_line_MHz": 0.208}, "H10": {"Vzz_1e21_V_per_m2": 2.78, "asymmetry": 0.05, "isotope": "2H", "quadrupole_coupling_size_MHz": 0.192, "highest_NQR_line_MHz": 0.147}, "H11": {"Vzz_1e21_V_per_m2": 2.22, "asymmetry": 0.21, "isotope": "2H", "quadrupole_coupling_size_MHz": 0.153, "highest_NQR_line_MHz": 0.123}, "H12": {"Vzz_1e21_V_per_m2": 2.7, "asymmetry": 0.08, "isotope": "2H", "quadrupole_coupling_size_MHz": 0.186, "highest_NQR_line_MHz": 0.143}, "Co": {"Vzz_1e21_V_per_m2": 8.6, "asymmetry": 1.0, "isotope": "59Co", "quadrupole_coupling_size_MHz": 87.4, "highest_NQR_line_MHz": 16.7}, "C1": {"Vzz_1e21_V_per_m2": 3.45, "asymmetry": 0.64}, "C2": {"Vzz_1e21_V_per_m2": 2.05, "asymmetry": 0.27}, "C3": {"Vzz_1e21_V_per_m2": -3.65, "asymmetry": 0.78}, "C4": {"Vzz_1e21_V_per_m2": -1.34, "asymmetry": 0.25}, "C5": {"Vzz_1e21_V_per_m2": -3.14, "asymmetry": 0.86}, "O1": {"Vzz_1e21_V_per_m2": -12.8, "asymmetry": 0.86, "isotope": "17O", "quadrupole_coupling_size_MHz": 7.95, "highest_NQR_line_MHz": 2.15}, "O2": {"Vzz_1e21_V_per_m2": -13.0, "asymmetry": 0.85, "isotope": "17O", "quadrupole_coupling_size_MHz": 8.03, "highest_NQR_line_MHz": 2.18}, "O3": {"Vzz_1e21_V_per_m2": -13.8, "asymmetry": 0.66, "isotope": "17O", "quadrupole_coupling_size_MHz": 8.52, "highest_NQR_line_MHz": 2.38}, "O4": {"Vzz_1e21_V_per_m2": 12.0, "asymmetry": 0.96, "isotope": "17O", "quadrupole_coupling_size_MHz": 7.45, "highest_NQR_line_MHz": 1.99}, "O5": {"Vzz_1e21_V_per_m2": -14.0, "asymmetry": 0.83, "isotope": "17O", "quadrupole_coupling_size_MHz": 8.64, "highest_NQR_line_MHz": 2.35}, "O6": {"Vzz_1e21_V_per_m2": 12.5, "asymmetry": 0.21, "isotope": "17O", "quadrupole_coupling_size_MHz": 7.75, "highest_NQR_line_MHz": 2.3}, "O7": {"Vzz_1e21_V_per_m2": 12.4, "asymmetry": 0.16, "isotope": "17O", "quadrupole_coupling_size_MHz": 7.65, "highest_NQR_line_MHz": 2.28}, "O8": {"Vzz_1e21_V_per_m2": 12.0, "asymmetry": 0.16, "isotope": "17O", "quadrupole_coupling_size_MHz": 7.42, "highest_NQR_line_MHz": 2.22}, "S": {"Vzz_1e21_V_per_m2": -0.77, "asymmetry": 0.84, "isotope": "33S", "quadrupole_coupling_size_MHz": 1.29, "highest_NQR_line_MHz": 0.715}}}, "ground_state": {"method": "r²SCAN+U+rVV10", "program": "dft", "energy_above_hull_meV_per_atom": 120, "magnetic_order": "ferromagnetic", "kind_of_order_is_decided_in_this_method": false}, "notes_on_the_results": {"notes": ["By Löwdin's projections, Co's d orbitals hold 7.21 electrons, and dxy + dx²−y² − (dxz + dyz)/2 − dz² is +0.31, with z along the axis of Vzz. These counts move charge from anions to cations, so they compare only between sites with like neighbours, and to about 0.03 electron. A positive imbalance makes Vzz more positive, but uneven p orbitals, which aren't counted, often outweigh it.", "Where the asymmetry is near 1, Vzz's sign and axis say little.", "The remaining notes are on the crystal's structure and ground state.", "Its volume ends 7% smaller than in the measured structure from which it began. The calculation leaves out thermal and zero-point expansion.", "The magnetic order is undecided, since the lowest states are too close to rank with confidence. The spins lie 7.5 Å or more apart and hardly couple, so they would be paramagnetic at all but the lowest temperatures.", "The electrons with a U may settle in several states, and this is the lowest that a search found in this cell."]}, "run_times": {"this_property": ["r²SCAN+U+rVV10 single point with electric field gradients (55 atoms, 96 k-points, spin-polarised): 67 s on 16 vCPUs (AMD EPYC).", "r²SCAN+U+rVV10 single point (55 atoms, 96 k-points, spin-polarised): 88 s on 16 vCPUs (AMD EPYC).", "Together these used 41 vCPU-minutes."]}}